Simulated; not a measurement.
{"formula": "HfAuGa", "space_group": "P-6m2", "property": "surface energy and work function", "of": {"face": "(0 0 0 1)", "terminations": ["Au, with Ga at 0.54 Å beneath it as cut", "Hf, with Au at 1.42 Å beneath it as cut"]}, "method": {"name": "r²SCAN on a slab", "program": "dft", "known_error": "In our r²SCAN tests, work functions were 0.2 eV too low on average and up to 0.7 (37 faces of 16 crystals), and five elements' mean surface energies within 21% of measurement; compounds' are untested."}, "notes": ["The surface stress is rough: in our test on one face of a metal, it went from 0.8 to 1.9 N/m with the mesh and the thickness.", "The cut breaks 18.5 Hf–Au (2.87 Å), 18.5 Hf–Ga (3.17 Å), 6.2 Au–Au (2.84 Å) and 6.2 Hf–Hf (3.36 Å) bonds per nm², for the two new faces together.", "The slab's two sides differ, so its energy and stress are their means, and any pair of numbers is in the order of the terminations.", "The slab is bare and stoichiometric. A learned potential (PET-OMat) chose its cut and starting positions, from which r²SCAN relaxed it, with its middle held. A reconstruction may have been missed, and no other thickness was tried.", "The values leave out spin–orbit coupling.", "The remaining notes are on the crystal's structure and ground state.", "A real form can lie above another if it is made at high pressure or temperature. DFT can also misrank two forms, as r²SCAN puts rutile above anatase, and hcp Co above bcc."], "caution": "The crystal's structure or ground state is in some doubt; see the notes after the results.", "structure": {"cell": {"a": 4.323, "c": 6.715}, "sites": [["Hf", "1a", 0, 0, 0], ["Hf", "1b", 0, 0, 0.5], ["Au", "2h", "1/3", "2/3", 0.2114], ["Ga", "2i", "2/3", "1/3", 0.2919]], "relaxed_in": "r²SCAN", "starting_structure": "a calculated one from the Materials Project", "slab": {"atoms": 12, "thickness_A": 13.4, "surface_cell": {"a": 4.32, "b": 4.32, "gamma": 120.0}}}, "values": {"mean_surface_energy_J_per_m2": 1.69, "work_function_eV": [4.94, 3.3], "mean_tensile_surface_stress_averaged_over_directions_N_per_m": -1.7, "outer_atoms_move_out_from_slab_middle_A": [{"Au": -0.43}, {"Hf": -0.32}]}, "ground_state": {"method": "r²SCAN", "program": "dft", "energy_above_hull_meV_per_atom": 12, "magnetic_order": "none"}, "notes_on_the_results": {"notes": ["The remaining notes are on the crystal's structure and ground state.", "The crystal lies 12 meV per atom above another structure of this formula, one from our own calculations in space group P6_3mc."]}, "run_times": {"this_property": ["The learned potential PET-OMat, first guess at the structure, which DFT may not use (6 atoms): 8 s on 4 vCPUs (Intel Xeon).", "The learned potential PET-OMat, screening and relaxations of candidate slabs, 3 runs (at most 112 atoms): from 42 s (1 face) to 4.4 min (12 faces) on 16 vCPUs, summing to 5.8 min.", "r²SCAN relaxation in a fixed cell (12 atoms, 81 k-points, cell with vacuum, 5 steps): 54 s on 4 vCPUs (Intel Xeon Platinum 8259CL).", "r²SCAN relaxation in a fixed cell, 4 runs (cell with vacuum): from 1.9 min (24 atoms, 54 k-points, 5 steps) to 8.8 min (60 atoms, 25 k-points, 7 steps) on 16 vCPUs (Intel Xeon), summing to 17 min.", "r²SCAN single point, 4 runs: from 41 s (6 atoms, 1,690 k-points) to 4.5 min (6 atoms, 1,820 k-points) on 4 vCPUs (Intel Xeon), summing to 8.8 min.", "r²SCAN single point, 6 runs: from 89 s (12 atoms, 980 k-points) to 5.0 min (60 atoms, 49 k-points, cell with vacuum) on 16 vCPUs (Intel Xeon), summing to 16 min.", "Together these used 11 vCPU-hours.", "These runs were for 5 cuts of its faces together."]}}